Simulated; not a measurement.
{"material": "amorphous SiO₂/largely crystalline HfO₂ with an oxide layer of 50% Sr and 50% Ti", "family": "dipole layers between amorphous silica and largely crystalline hafnia", "design": {"dopant": "Sr", "codopant": "Ti", "share": 50}, "added_cations_1e14_per_cm2": {"Sr": 3.63, "Ti": 3.63}, "method": "Learned potentials made this structure. NEP89 quenched the two films, and PET-MAD relaxed them, and then, with every mass set to 25 u, melted the middle of the stack at 5000 K, held it at 3200 K for 4.5 ps, cooled it to 1400 K in 9 ps and then to 100 K, and relaxed it. r²SCAN at 500 eV (PAW, Γ point, dipole correction) then relaxed it for up to 12 steps, towards 0.12 eV/Å. Atoms tagged 0 stayed where the potentials put them, and those tagged 2 moved as one body. The undoped stacks' and crystalline oxides' values were calculated beforehand in the DFT code, with the same PAW files. A threshold shift is the vacuum step of a blank, which is the same stack with a layer of HfO₂, less this stack's.", "check_against_measurements": "This method missed its check: for six elements, differences between mean shifts were 0.32 V off, where 0.25 was allowed and predicting no change gives 0.44. That supports a large change's direction, and not its size. The other quantities are unchecked. Measured with Sr alone, in other stacks: the most negative of five caps of unknown dose (Kirsch et al., Applied Physics Letters, 2008), whose shifts were 0.25 to 0.6 V in size (Sivasubramani et al., VLSI Symposium 2007). Measured with Ti alone, in other stacks: about +0.25 V for 1 nm of its oxide (Maeng et al., Applied Physics Letters 96, 082905, 2010).", "limits": "There is no silicon channel, gate metal or fixed charge, and the layer was put at the interface by hand. The potentials have no explicit long-range electrostatics. PET-MAD's energies favour large dipoles more than r²SCAN's do, so it probably exaggerates differences between layers. The slab's free faces can set its gap. The melt's height is fixed by an assumed volume for each oxide, which the added thickness mostly repeats.", "note": "This is one small glass. Its step scatters from glass to glass by 0.6 to 1.2 V, depending on the layer, so only the mean of many is a prediction. A state's shares are as the DFT code divides it among the atoms, and another division would give other shares.", "zero_of_the_shifts": "The blank only adds HfO₂ to HfO₂, which should shift nothing, yet its vacuum step lies 0.26 ± 0.05 V from that of the stack with no layer, for an unknown cause. So the zero of these shifts is unsure by about that much, and those from the blank were mostly more negative than the measured ones.", "threshold_shift_of_all_cells_V": {"mean": -0.597, "standard_error": 0.075, "cells": 128, "mean_from_the_stack_with_no_layer": -0.332}, "r2SCAN": {"vacuum_step_hafnia_less_silica_eV": -1.019, "slab_gap_eV": 3.53, "highest_filled_state_shares": {"O": 0.95, "Si": 0.04, "Hf": 0.0, "Sr": 0.01, "Ti": 0.0}, "lowest_empty_state_shares": {"O": 0.21, "Si": 0.01, "Hf": 0.04, "Sr": 0.01, "Ti": 0.74}, "threshold_shift_V": -0.395, "largest_force_left_eV_per_angstrom": 0.064, "dopants": {"Sr": {"effective_coordination_number": 4.79, "oxygen_bond_angstrom": 2.503, "share_of_its_oxygens_on_Si": 0.53, "share_of_its_oxygens_on_Hf": 0.35}, "Ti": {"effective_coordination_number": 4.87, "oxygen_bond_angstrom": 1.905, "share_of_its_oxygens_on_Si": 0.1, "share_of_its_oxygens_on_Hf": 0.75}}, "Si_O_Si_bridges": 45, "oxygens_on_one_Si": 6, "O_O_bonds": 0}, "structure_from_the_learned_potentials": {"cell_angstrom": [10.5, 10.5, 29.0], "elements": "O O O O O Si Si O Si Si Si O Si Si O O O Si O Si Si O O Si Si Si O O O O O Si O O O O O O O O Si O O O Si O O O O O O O O Si O O O Si Si O Si Si Si O Si O Si O O O O O Hf O O O Hf O Hf O O O O O O O Hf O O O Hf Hf O O O O Hf O O O O O O Hf Hf O Hf O Hf O O Hf O O Hf Hf O O Hf O Hf O Hf O Hf O Hf O O Hf O Hf O O Hf O O O O O O O Hf Hf Sr Ti Ti O O O Ti O O O Ti O Sr O O Sr O O O Sr", "tags": "10101100000011110010110100110001001100111010000101011100101101001011011021122222121211221221222121211111111222211122211221121112221212122121121111111111111111111111", "positions_angstrom": [[9.944, 7.347, 10.633], [6.463, 9.793, 5.288], [8.638, 6.157, 12.458], [7.145, 3.904, 5.669], [4.796, 6.627, 10.754], [9.311, 0.778, 9.042], [5.062, 9.721, 6.126], [4.737, 3.018, 6.212], [2.286, 0.317, 6.206], [1.471, 7.931, 7.475], [6.609, 5.971, 8.561], [3.157, 4.156, 7.942], [2.23, 5.639, 11.995], [9.773, 5.915, 11.372], [1.267, 8.172, 9.051], [2.946, 4.638, 13.014], [5.326, 6.929, 8.187], [5.747, 4.28, 6.404], [2.578, 7.212, 12.34], [3.699, 2.698, 7.402], [0.258, 8.67, 10.193], [5.042, 3.848, 10.754], [3.79, 0.089, 5.57], [5.685, 5.333, 11.106], [8.681, 3.822, 6.237], [6.807, 9.943, 8.555], [9.842, 9.936, 9.788], [3.771, 8.89, 10.544], [4.597, 8.189, 6.016], [6.177, 4.528, 7.954], [0.676, 4.201, 8.581], [4.159, 2.52, 10.197], [8.748, 3.639, 7.857], [8.982, 10.395, 5.349], [0.588, 5.456, 12.249], [6.938, 5.65, 10.105], [1.889, 9.407, 6.917], [8.011, 6.479, 7.84], [9.741, 2.172, 9.765], [7.667, 0.712, 9.092], [2.157, 4.255, 9.246], [4.516, 2.015, 8.621], [4.406, 1.236, 14.017], [9.978, 0.842, 7.565], [9.97, 1.032, 5.949], [5.452, 10.163, 7.665], [8.366, 7.775, 5.526], [2.58, 2.935, 10.11], [2.732, 6.909, 7.222], [1.191, 9.194, 11.427], [0.962, 0.732, 5.342], [6.744, 6.005, 19.542], [4.221, 1.385, 11.372], [3.396, 0.939, 12.755], [9.45, 2.54, 5.59], [2.49, 1.681, 7.079], [7.448, 7.316, 14.501], [7.912, 9.303, 5.867], [5.279, 8.242, 10.78], [6.341, 8.9, 9.705], [9.066, 6.73, 6.581], [7.502, 5.983, 13.569], [4.341, 6.862, 6.877], [4.889, 5.607, 5.972], [2.719, 8.716, 11.753], [9.337, 5.275, 5.899], [9.739, 3.684, 9.144], [5.909, 8.48, 12.188], [0.046, 7.358, 6.911], [2.315, 5.453, 10.338], [9.413, 4.703, 10.359], [7.828, 9.237, 7.501], [9.553, 9.376, 22.172], [9.021, 5.983, 16.468], [1.479, 2.36, 19.801], [0.166, 0.626, 21.893], [6.884, 7.625, 23.263], [5.733, 2.375, 23.702], [4.293, 2.374, 22.183], [2.925, 9.367, 23.645], [9.214, 7.672, 18.257], [0.481, 5.876, 23.708], [9.298, 2.399, 20.04], [5.733, 5.879, 23.702], [2.115, 1.39, 15.683], [9.819, 1.54, 15.116], [6.885, 4.126, 23.268], [2.924, 5.87, 23.656], [9.274, 9.507, 19.892], [0.166, 4.124, 21.896], [9.55, 2.376, 22.175], [2.665, 7.514, 19.54], [2.888, 0.624, 21.697], [5.413, 4.124, 21.886], [2.924, 2.366, 23.661], [4.13, 7.514, 18.069], [9.552, 5.876, 22.171], [3.998, 2.413, 20.053], [0.481, 2.373, 23.712], [1.918, 1.496, 12.901], [3.941, 4.224, 18.108], [6.072, 5.506, 16.281], [7.726, 9.948, 15.528], [5.207, 2.394, 18.404], [10.402, 5.81, 18.284], [10.09, 9.112, 16.462], [8.338, 8.02, 16.29], [5.414, 7.622, 21.877], [4.296, 5.872, 22.182], [2.891, 7.612, 21.697], [8.172, 2.379, 23.64], [7.768, 7.771, 19.62], [6.647, 9.394, 19.827], [4.009, 5.851, 20.061], [1.633, 7.621, 23.282], [1.631, 4.121, 23.288], [8.141, 4.126, 21.683], [7.435, 2.691, 15.931], [5.239, 5.778, 18.164], [8.141, 0.63, 21.683], [6.882, 0.626, 23.266], [9.288, 5.739, 19.988], [2.453, 0.524, 19.616], [8.172, 9.376, 23.633], [2.582, 4.132, 19.582], [0.854, 0.456, 18.208], [7.774, 0.634, 19.56], [2.888, 4.113, 21.704], [0.482, 9.373, 23.709], [4.298, 9.372, 22.174], [4.747, 2.462, 16.379], [1.633, 0.622, 23.284], [8.884, 1.071, 17.85], [0.169, 7.626, 21.888], [7.851, 4.088, 19.622], [5.733, 9.376, 23.696], [8.173, 5.879, 23.635], [3.972, 9.392, 19.922], [8.143, 7.623, 21.68], [1.47, 9.205, 19.791], [6.765, 8.096, 17.611], [5.411, 0.626, 21.881], [10.497, 2.35, 18.405], [5.139, 9.429, 18.153], [5.148, 3.726, 14.341], [8.365, 1.123, 16.038], [3.784, 0.997, 16.005], [9.048, 3.986, 17.964], [3.218, 9.758, 12.922], [6.297, 0.652, 18.065], [7.67, 4.536, 16.368], [4.455, 9.732, 16.221], [6.512, 3.991, 18.088], [6.736, 2.357, 19.924], [0.125, 9.122, 18.348], [1.461, 5.828, 19.761], [5.759, 9.317, 14.236], [6.162, 5.424, 12.679], [1.177, 7.532, 17.988], [0.806, 10.237, 14.566], [1.07, 4.084, 17.936], [7.771, 4.66, 14.458], [3.713, 0.754, 18.065], [1.032, 3.226, 14.169]]}, "structure_after_r2SCAN": {"cell_angstrom": [10.5, 10.5, 29.0], "elements": "O O O O O Si Si O Si Si Si O Si Si O O O Si O Si Si O O Si Si Si O O O O O Si O O O O O O O O Si O O O Si O O O O O O O O Si O O O Si Si O Si Si Si O Si O Si O O O O O Hf O O O Hf O Hf O O O O O O O Hf O O O Hf Hf O O O O Hf O O O O O O Hf Hf O Hf O Hf O O Hf O O Hf Hf O O Hf O Hf O Hf O Hf O Hf O O Hf O Hf O O Hf O O O O O O O Hf Hf Sr Ti Ti O O O Ti O O O Ti O Sr O O Sr O O O Sr", "tags": "10101100000011110010110100110001001100111010000101011100101101001011011021122222121211221221222121211111111222211122211221121112221212122121121111111111111111111111", "positions_angstrom": [[9.859, 7.38, 10.539], [6.463, 9.793, 5.288], [8.555, 6.237, 12.378], [7.145, 3.904, 5.669], [4.723, 6.634, 10.655], [9.297, 0.804, 9.034], [5.062, 9.721, 6.126], [4.737, 3.018, 6.212], [2.286, 0.317, 6.206], [1.471, 7.931, 7.475], [6.609, 5.971, 8.561], [3.157, 4.156, 7.942], [2.174, 5.686, 11.947], [9.703, 5.971, 11.317], [1.257, 8.192, 9.042], [2.862, 4.651, 12.944], [5.326, 6.929, 8.187], [5.747, 4.28, 6.404], [2.572, 7.237, 12.309], [3.699, 2.698, 7.402], [0.218, 8.686, 10.156], [5.0, 3.863, 10.739], [3.79, 0.089, 5.57], [5.616, 5.364, 11.059], [8.681, 3.822, 6.237], [6.807, 9.943, 8.555], [9.809, 9.959, 9.778], [3.714, 8.911, 10.487], [4.597, 8.189, 6.016], [6.177, 4.528, 7.954], [0.676, 4.201, 8.581], [4.135, 2.531, 10.178], [8.748, 3.639, 7.857], [8.982, 10.395, 5.349], [0.528, 5.554, 12.194], [6.908, 5.664, 10.106], [1.889, 9.407, 6.917], [8.011, 6.479, 7.84], [9.731, 2.188, 9.772], [7.654, 0.732, 9.067], [2.152, 4.269, 9.235], [4.516, 2.015, 8.621], [4.238, 1.334, 13.927], [9.978, 0.842, 7.565], [9.97, 1.032, 5.949], [5.452, 10.163, 7.665], [8.366, 7.775, 5.526], [2.558, 2.95, 10.091], [2.732, 6.909, 7.222], [1.128, 9.176, 11.412], [0.962, 0.732, 5.342], [6.457, 6.18, 19.334], [4.171, 1.377, 11.32], [3.265, 0.985, 12.662], [9.45, 2.54, 5.59], [2.49, 1.681, 7.079], [7.332, 7.464, 14.359], [7.912, 9.303, 5.867], [5.213, 8.243, 10.728], [6.324, 8.91, 9.699], [9.066, 6.73, 6.581], [7.394, 6.108, 13.472], [4.341, 6.862, 6.877], [4.889, 5.607, 5.972], [2.674, 8.736, 11.711], [9.337, 5.275, 5.899], [9.736, 3.695, 9.141], [5.815, 8.437, 12.149], [0.046, 7.358, 6.911], [2.279, 5.485, 10.298], [9.373, 4.726, 10.33], [7.828, 9.237, 7.501], [9.234, 9.537, 21.988], [8.768, 6.167, 16.369], [1.179, 2.525, 19.635], [-0.154, 0.787, 21.709], [6.565, 7.787, 23.079], [5.414, 2.537, 23.518], [3.974, 2.535, 21.999], [2.606, 9.529, 23.461], [8.979, 7.858, 18.112], [0.162, 6.038, 23.524], [8.997, 2.561, 19.857], [5.414, 6.04, 23.518], [1.872, 1.43, 15.482], [9.604, 1.739, 14.988], [6.566, 4.288, 23.084], [2.604, 6.032, 23.472], [8.978, 9.69, 19.719], [-0.153, 4.286, 21.712], [9.231, 2.538, 21.991], [2.39, 7.672, 19.359], [2.569, 0.786, 21.513], [5.094, 4.285, 21.702], [2.605, 2.528, 23.477], [3.873, 7.677, 17.899], [9.232, 6.038, 21.987], [3.685, 2.565, 19.863], [0.162, 2.535, 23.528], [1.777, 1.524, 12.72], [3.658, 4.39, 17.925], [5.846, 5.664, 16.093], [7.535, 10.124, 15.347], [4.924, 2.548, 18.236], [10.137, 5.981, 18.132], [9.879, 9.264, 16.293], [8.128, 8.196, 16.146], [5.096, 7.784, 21.693], [3.977, 6.033, 21.998], [2.572, 7.773, 21.513], [7.853, 2.541, 23.456], [7.484, 7.943, 19.435], [6.353, 9.555, 19.665], [3.714, 6.006, 19.872], [1.314, 7.783, 23.098], [1.312, 4.282, 23.104], [7.822, 4.287, 21.499], [7.136, 2.837, 15.763], [4.959, 5.929, 17.966], [7.822, 0.791, 21.499], [6.563, 0.788, 23.082], [8.984, 5.898, 19.806], [2.169, 0.694, 19.44], [7.853, 9.538, 23.449], [2.293, 4.296, 19.397], [0.592, 0.63, 18.039], [7.481, 0.804, 19.381], [2.569, 4.275, 21.52], [0.163, 9.535, 23.525], [3.979, 9.534, 21.99], [4.444, 2.607, 16.229], [1.314, 0.783, 23.1], [8.611, 1.238, 17.676], [-0.15, 7.788, 21.704], [7.559, 4.25, 19.445], [5.414, 9.537, 23.512], [7.854, 6.041, 23.451], [3.673, 9.547, 19.758], [7.824, 7.785, 21.496], [1.18, 9.363, 19.622], [6.531, 8.287, 17.434], [5.092, 0.787, 21.697], [10.22, 2.51, 18.241], [4.872, 9.582, 18.007], [5.057, 3.781, 14.239], [8.124, 1.304, 15.867], [3.544, 1.095, 15.864], [8.77, 4.133, 17.786], [3.144, 9.807, 12.856], [6.025, 0.813, 17.886], [7.449, 4.691, 16.238], [4.246, 9.853, 16.065], [6.223, 4.148, 17.916], [6.437, 2.518, 19.747], [-0.13, 9.291, 18.19], [1.167, 5.992, 19.602], [5.57, 9.43, 14.124], [6.06, 5.507, 12.624], [0.924, 7.684, 17.816], [0.501, 10.354, 14.367], [0.792, 4.245, 17.767], [7.683, 4.793, 14.363], [3.452, 0.879, 17.899], [0.95, 3.294, 14.029]]}, "run_times": ["melt and quench of 2 cells with the learned potential PET-MAD, 64 runs (164 atoms): 2,207 to 5,026 s each on 4 vCPUs (AMD EPYC, Intel Xeon).", "r²SCAN relaxation, 128 runs (164 atoms): 118 to 1,129 s each on 16 vCPUs (AMD EPYC, Intel Xeon).", "HSE06 single point, 4 runs (164 atoms): 443 to 894 s each on 16 vCPUs (AMD EPYC, Intel Xeon)."]}